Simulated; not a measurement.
{"formula": "Cu2MgO4", "space_group": "I4_1/a", "property": "point defect", "of": {"defect": "Cu vacancy"}, "method": {"name": "HSE06 supercell at one k-point, with the atoms held where r²SCAN left them after a search in PBEsol, and corrected for its size", "program": "VASP 6.6.1, with our DFT code for the band gap and the permittivities, and pydefect 0.10.1 for the correction"}, "notes": ["Charges from +3 to −3 were calculated, in a supercell of 84 atoms whose images lie 9.7 Å apart. There, at one mean-value k-point, away from Γ, VASP relaxed 48 defect structures with PBEsol, and then, with r²SCAN, the best at each charge that the defect held. A relaxation stops, often at its first step in the second functional, once it is predicted to gain under 4 meV more in the first or 8 meV in the second, and that gain is counted. One that runs out of steps may have up to 50 meV left. The size correction (after Kumagai and Oba) uses a static permittivity of 11 to 24 by axis.", "At a charge of −1 or above, the vacancy's holes can bond the anions around it in many ways. So further starting structures brought those anions together, or moved one towards the empty site. The most promising new structures, if any, were also relaxed in r²SCAN, and count where it finds them clearly lower. A still lower one isn't ruled out.", "Only the nearest neighbours are listed, so longer bonds may be left out.", "The remaining notes are on the crystal's structure and ground state.", "In our tests on oxides and fluorides of Cu or Ag that is beyond divalent, the gap in r²SCAN was typically 45 to 65% narrower than HSE06's, which may itself be too wide."], "caution": "Some of these results are doubtful; see the notes after them.", "values": {"host_band_gap_eV": 2.12, "stable_charges": [2, 1, 0], "transition_levels": [{"charges": "+2/+1", "above_valence_band_eV": 1.07, "below_conduction_band_eV": 1.05}, {"charges": "+1/0", "above_valence_band_eV": 1.32, "below_conduction_band_eV": 0.8}]}, "structure": {"origin_choice": 2, "cell": {"a": 5.368, "c": 9.313}, "sites": [["Cu", "8c", 0, 0, 0], ["Mg", "4b", 0, 0.25, 0.625], ["O", "16f", 0.1569, 0.0468, 0.8272]], "relaxed_in": "r²SCAN", "starting_structure": "a calculated one from the Alexandria database"}, "ground_state": {"method": "r²SCAN", "program": "our DFT code", "energy_above_hull_meV_per_atom": 12, "magnetic_order": "none"}, "notes_on_the_results": {"notes": ["VASP then ran HSE06 on seven of the defect's structures and on the perfect cell, with the atoms held. Those are the states that were stable in r²SCAN or might become so, and the hybrid hasn't tested any other charge. The valence-band top is the perfect cell's highest level, moved by r²SCAN's step from its k-point to the true top, and the gap of 2.1 eV is HSE06's by our DFT code.", "As the Fermi level rises through the gap, the defect's charge goes from +2 to +1, then 0. (+2/+1) lies 1.07 eV above the valence-band top and 1.05 eV below the conduction-band bottom. (+1/0) lies 1.32 eV above the valence-band top and 0.80 eV below the conduction-band bottom. No negative state was found to be stable in the gap (though the crossing (0/−2) lies only 0.07 eV inside the conduction band).", "Counting from the valence-band top, the study from r²SCAN's energies, in the same gap, has (+3/+2) at 0.26 eV; (+2/+1) at 1.27 eV; (+1/−1) at 1.85 eV.", "At a charge of 0, with one unpaired electron and 55% of the atoms' spin on two Cu, one O atom nearby moves 1.0 Å, and then has 1 O at 1.40 Å, while one other O atom moves 0.9 Å, and 4 atoms have between them formed 2 O–O bonds of 1.40 to 1.45 Å. At a charge of +1, its 4 nearest O (at first 1.83 Å away) move by up to 0.4 Å inwards, and 4 atoms have between them formed 2 O–O bonds of 1.46 Å. At a charge of +2, with one unpaired electron and 88% of the atoms' spin on four O, its 4 nearest O (at first 1.83 Å away) move about 0.35 Å inwards, and 4 atoms have between them formed 2 O–O bonds of 1.38 Å.", "At a charge of −2, HSE06 leaves a force of 1.3 eV/Å, net of any in the perfect cell, on an atom of a localised state that misses being stable by 0.15 eV, so that state might gain up to some tenths of an eV by relaxing.", "In r²SCAN another spin lay about as low at a charge of +1. The hybrid wasn't run with that spin, so such a charge may be more stable than it seems here."], "on_the_method": {"known_error": "This sort of defect wasn't checked systematically, but donors' levels deeper than 0.1 eV were 0.3 eV from measured ones on average, and anion vacancies' 0.5 eV."}}, "run_times": {"this_property": ["Our DFT code, r²SCAN single point (14 atoms, 75 k-points): 3 s on 4 vCPUs (AMD EPYC).", "Our DFT code, HSE06 single point with band energies (14 atoms, 5×5×5 k-mesh, bands at 1 k-point): 47 s on 16 vCPUs (Intel Xeon).", "Our DFT code, r²SCAN single point with band energies (14 atoms, 128 k-points, bands at 4 k-points): 4 s on 4 vCPUs (AMD EPYC).", "Our DFT code, r²SCAN DFPT Γ-point phonons, permittivity and Born charges with their ground state (14 atoms, 6×6×6 k-mesh, further k-points of its own for the field's response): 47 s on 16 vCPUs (AMD EPYC).", "pydefect, finite-size charge corrections, 61 runs: 2 to 4 s each on 4 vCPUs, summing to 2.2 min.", "Its runs, timed or not, include those on the perfect crystal, and the semilocal search for the defect's structures."]}}